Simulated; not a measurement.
{"formula": "YCuSi", "space_group": "P6_3/mmc", "property": "core-level shift in X-ray photoemission", "of": {"line": "Si 2p", "reference": "silicon, in space group 227"}, "method": {"name": "r²SCAN without spin–orbit coupling, with a core electron lifted to the Fermi level on one atom in a supercell of 108 atoms, and the valence electrons relaxed (ΔSCF). Our own script subtracts the reference crystal's result", "program": "VASP 6.6.1, with our DFT code and pydefect 0.10.1 for a charged supercell's images", "known_error": "In our tests on 43 lines of metals it missed the measured shifts by 0.3 eV on average, and Pd's and Pt's in intermetallics were about 0.6 too high."}, "notes": ["The reference is counted from its valence band's top, so the shift is higher than it would be from its Fermi level, by up to its gap. The reference's hole is corrected for its periodic images, and that is subtracted with it.", "A positive shift is a higher binding energy than the reference's. The initial-state part is from the level's depth in the ground state, and the screening part is positive where the hole is screened less well than in the reference. Satellites, vibrations and surfaces are left out.", "The level's depth is from the crystal's own cell, and the screening part from two runs of the supercell with the same settings, with the hole and without. There the hole's atom is a species of its own, and the others may have softer PAW files.", "The reference was calculated at its measured structure."], "values": {"binding_energy_from_the_fermi_level_eV": 98.02, "binding_energy_shift_eV": -0.77, "initial_state_part_eV": -0.41, "screening_part_eV": -0.35, "counted_from": "the Fermi level", "reference_counted_from": "the valence band's top"}, "structure": {"cell": {"a": 4.098, "c": 7.679}, "sites": [["Y", "2a", 0, 0, 0], ["Cu", "2c", "1/3", "2/3", 0.25], ["Si", "2d", "1/3", "2/3", 0.75]], "relaxed_in": "r²SCAN", "starting_structure": "a measured one from the Crystallography Open Database"}, "ground_state": {"method": "r²SCAN", "program": "our DFT code", "energy_above_hull_meV_per_atom": 0, "magnetic_order": "none"}, "notes_on_the_results": {"notes": ["The remaining notes are on the crystal's structure and ground state.", "An estimate puts this formula's other structure higher. It rests on a stored DFT result in ABINIT's r²SCAN, shifted by a fit to the scale of our DFT code's r²SCAN. Only the shift depends on a structure that a learned potential relaxed."]}, "run_times": {"this_property": ["Our DFT code, r²SCAN DFPT permittivity and Born charges with their ground state (2 atoms, 9×9×9 k-mesh, 10×10×10 k-mesh for the field's response in a reduced basis): 9 s on 4 vCPUs (Intel Xeon).", "pydefect, image-charge correction: 2 s on 4 vCPUs (AMD EPYC).", "Its runs, timed or not, include those on its reference."]}}